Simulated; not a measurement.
{"formula": "TiRhGa3", "space_group": "Pm-3m", "property": "orbital make-up of the electronic states", "method": {"name": "r²SCAN, with Löwdin's projections of the states", "program": "our DFT code", "known_error": "In our tests on 61 crystals, our DFT code and VASP agreed within 0.05 eV on a centre and 1 point on a share nine times in ten, but another choice of orbitals often changes a share by 10 to 60% of itself, and typically moves a centre by 0.1 eV, or by 0.3 for an early metal's d and 0.7 for a metal's p."}, "notes": ["Our DFT code projects the states on free atoms' orbitals, made orthogonal by Löwdin's method, and our own script averages over energy, so counts and shares are approximate.", "A shell's centre is the mean energy of the middle 80% of its filled states, over all its element's atoms, and its marks are the means around their 10% and 90% points. Its count includes its share of the bonds, so a formally empty shell has one too.", "Energies are from the Fermi level, and states are counted down to −12 eV, or −17 for Ti 3d, Ga 4s and Ga 4p. A shell may have gaps between its marks, so its centre is a mean and needn't be a level. Weight in a distant band can pull a mark far out, and the centre too.", "Densities of states are of both spins, and are converged to about 5%, except beside narrow peaks and in dips. Those at the Fermi level are averaged over about 0.1 eV, so beside a steep edge they take in its tail.", "The rest of the states lies in shells that aren't named, such as most elements' outer s, or in no orbital, as between the atoms. Most metals' empty p shells aren't projected on, so their neighbours' counts and shares take in part of that weight.", "The remaining notes are on the crystal's structure and ground state.", "r²SCAN can give a metal moments that are too large, or that the real one lacks, and can choose the wrong order."], "values": {"filled_shells": {"Ti 3d": {"electrons_per_atom": 3.0, "centre_eV": -2.01, "lower_mark_eV": -5.7, "upper_mark_eV": -0.3}, "Rh 4d": {"electrons_per_atom": 8.4, "centre_eV": -3.26, "lower_mark_eV": -5.5, "upper_mark_eV": -1.4}, "Ga 4s": {"electrons_per_atom": 1.0, "centre_eV": -7.42, "lower_mark_eV": -10.2, "upper_mark_eV": -3.1}, "Ga 4p": {"electrons_per_atom": 2.2, "centre_eV": -4.2, "lower_mark_eV": -8.7, "upper_mark_eV": -1.2}}, "states_at_the_fermi_level_per_eV_per_atom": 0.56, "mean_states_per_eV_per_atom_in_ranges_from_the_fermi_level": {"−1.5 to 0 eV": 0.41, "−0.3 to 0 eV": 0.45, "0 to 0.3 eV": 0.65, "0 to 1.5 eV": 0.65}, "shares_at_the_fermi_level_percent": {"Ti 3d": 55, "Ga 4p": 19, "Rh 4d": 16, "Ga 4s": 6, "the rest": 4}, "states_at_the_fermi_level_per_eV_per_atom_of_its_element": {"Ti 3d": 1.54, "Rh 4d": 0.45, "Ga 4s": 0.053, "Ga 4p": 0.18}}, "structure": {"cell": {"a": 6.106}, "sites": [["Ti", "3c", 0, 0.5, 0.5], ["Rh", "3d", 0.5, 0, 0], ["Ga", "1b", 0.5, 0.5, 0.5], ["Ga", "8g", 0.2231, 0.2231, 0.2231]], "relaxed_in": "r²SCAN", "starting_structure": "a calculated one from the Alexandria database"}, "ground_state": {"method": "r²SCAN", "program": "our DFT code", "energy_above_hull_meV_per_atom": 68, "magnetic_order": "antiferromagnetic"}, "notes_on_the_results": {"notes": ["Within 1.5 eV of the Fermi level the density of states, per eV and atom and averaged over about 0.1 eV, is highest (0.90) at +0.55 eV. It stays above half of that from −0.13 to +1.13 eV. Within 1.5 eV of the Fermi level it is lowest (0.31) at −1.30 eV."]}, "run_times": {"this_property": ["Our DFT code, r²SCAN single point with density of states (30 atoms, 108 k-points, 726-point k-mesh for the density of states, spin-polarised): 13 min on 16 vCPUs (Intel Xeon)."]}}